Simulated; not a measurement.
{"formula": "K4Na2Pd(HIO6)2·8H2O", "space_group": "P-1", "property": "relaxed structure and formation energy", "method": {"name": "r²SCAN", "program": "dft", "known_error": "On oxides and halides in our tests, it missed measured formation enthalpies by 0.07 eV per atom and volumes by 1% on average. Its competing phases and elements may have used any of our builds. Put on one zero, their energies agreed within 0.13 meV per atom in nine of ten, but about one magnetic run in fifty ended in another state."}, "notes": ["The values with spin–orbit coupling rest on a further run, with no atom moved. All the others leave it out.", "The hull is built from a list of measured and predicted phases of these elements, in the same method. Most of those were relaxed by a learned potential and then loosely by DFT, which in a few left the potential's cell as it was.", "In our tests the cohesive energies of 22 transition metals missed by 0.4 eV per atom on average, and a compound carries its elements' errors in proportion.", "The formation energy leaves out zero-point energy, which matters with so much hydrogen.", "A label such as K1 counts that element's sites, in the structure's order.", "Our list of phases has no other structure of this formula, so none was compared.", "In our tests on compounds of Rh, Ir, Pd, Pt or Au with oxygen or a halogen, the gap in r²SCAN was typically 30 to 50% narrower than HSE06's, which may itself be too wide."], "values": {"formation_energy_eV_per_atom": -1.136, "energy_above_hull_meV_per_atom": 0, "cohesive_energy_eV_per_atom": 3.5, "band_gap_eV": 2.49, "gap_is_direct": false, "least_direct_gap_eV": 2.52, "density_g_per_cm3": 2.96, "volume_Å3_per_atom": 10.77, "magnetic_order": "none", "formation_energy_with_spin_orbit_eV_per_atom": -1.132, "band_gap_with_spin_orbit_eV": 2.43, "least_direct_gap_with_spin_orbit_eV": 2.45, "dimensions_of_bonding": 3, "is_polar": false, "nearest_neighbours_Å": {"H–O": 0.97, "I–O": 1.83, "Pd–O": 2.0, "Na–O": 2.34, "K–O": 2.68}, "neighbours": {"K1": "8 O (6 at 2.68 to 2.90 and 2 at 3.25 to 3.28 Å) [2 more O at 3.48 to 3.58 Å]", "K2": "10 O at 2.68 to 3.41 Å [1 more O at 3.57 Å]", "Na": "6 O at 2.34 to 2.46 Å [NaO₆ octahedron, angles 67 to 108°]", "Pd": "4 O (2 at 2.00 and 2 at 2.01 Å) [PdO₄ square, angles 78 to 102°]", "H1, H2, H3, H6, H8 and H9": "1 O at 0.98 to 0.99 Å, facing 1 O at 1.67 to 1.75 Å (O–H···O 168 to 178°)", "H4, H5 and H7": "1 O at 0.97 to 0.98 Å, facing 1 O at 1.84 to 1.92 Å (O–H···O 162 to 163°)", "I": "6 O at 1.83 to 2.01 Å [IO₆ octahedron, angles 82 to 96°]", "O1": "3 H (1 at 1.72, 1 at 1.74 and 1 at 1.75 Å) (bonded to other atoms) and 1 I at 1.85 Å", "O2": "1 I at 1.92 Å, 1 Pd at 2.00 Å (I–O–Pd 99°), 1 Na at 2.41 Å and 1 K at 2.70 Å", "O3": "1 H at 0.98 Å, 1 I at 2.01 Å, 1 Na at 2.44 Å and 1 K at 2.83 Å", "O4": "2 H at 0.98 and 0.99 Å (105° apart), 1 Na at 2.34 Å and 2 K at 2.69 and 3.40 Å", "O5": "1 H at 1.67 Å (bonded to another atom), 1 I at 1.86 Å and 2 K at 2.85 and 3.07 Å", "O6": "2 H at 0.98 and 0.99 Å (103° apart), 1 Na at 2.36 Å and 2 K at 2.84 and 3.17 Å", "O7": "1 H at 1.71 Å (bonded to another atom), 1 I at 1.93 Å, 1 Pd at 2.01 Å (I–O–Pd 99°) and 1 K at 2.68 Å", "O8": "2 H at 0.99 Å (104° apart), 1 Na at 2.46 Å and 2 K at 3.25 and 3.28 Å", "O9": "1 H at 1.69 Å (bonded to another atom), 1 I at 1.83 Å and 3 K (1 at 2.68, 1 at 2.90 and 1 at 2.97 Å)", "O10": "2 H at 0.97 and 0.99 Å (106° apart), 1 Na at 2.45 Å and 3 K (1 at 2.86, 1 at 2.97 and 1 at 3.31 Å)"}, "shortest_distances_of_other_pairs_Å": {"Na–Pd": 3.41, "K–I": 3.51, "K–K": 3.59, "K–Na": 3.63}, "lowest_mixture_of_other_formulas": [{"formula": "K2NaH2IO6·4H2O", "space_group": "P-1", "share_of_atoms": 0.875, "formation_energy_eV_per_atom": -1.149, "structure_is_from": "the Materials Project"}, {"formula": "NaPd3O4", "space_group": "Pm-3n", "share_of_atoms": 0.049, "formation_energy_eV_per_atom": -0.891, "structure_is_from": "the Materials Project"}, {"formula": "K2Pd(OH)6", "space_group": "R-3", "share_of_atoms": 0.046, "formation_energy_eV_per_atom": -1.175, "structure_is_from": "OQMD"}, {"formula": "KIO3", "space_group": "R3", "share_of_atoms": 0.03, "formation_energy_eV_per_atom": -0.994, "structure_is_from": "the Materials Project"}], "energy_above_that_mixture_meV_per_atom": -3}, "measured": ["Measured at an unlisted temperature: a = 6.716 Å, b = 7.219 Å, c = 10.851 Å, α = 93.85°, β = 104.49° and γ = 95.12° (Hector et al., Inorganica Chimica Acta 343, 90, 2003; COD 1535172). The relaxed volume is 0.2% larger. In the measured cell, the relaxed fractional coordinates put every atom but H within 0.08 Å of its measured place, and every H within 0.35 Å. A measured place of H is often rough, above all where it was found with X-rays, which hardly see H and put it too near the atom that it is bonded to.", "Measured: volume 10.75 Å³/atom (diffraction)."], "structure": {"cell": {"a": 6.726, "b": 7.205, "c": 10.805, "alpha": 93.33, "beta": 103.29, "gamma": 94.96}, "sites": [["K", "2i", 0.3939, 0.6644, 0.3912], ["K", "2i", 0.4146, 0.6798, 0.8636], ["Na", "2i", 0.2075, 0.1755, 0.7663], ["Pd", "1a", 0, 0, 0], ["H", "2i", 0.0383, 0.4713, 0.8806], ["H", "2i", 0.1209, 0.5114, 0.6293], ["H", "2i", 0.1422, 0.3534, 0.5314], ["H", "2i", 0.149, 0.3842, 1.004], ["H", "2i", 0.1909, 0.9855, 0.4309], ["H", "2i", 0.1773, 0.8739, 0.6112], ["H", "2i", 0.321, 0.639, 0.1362], ["H", "2i", 0.3553, 0.8572, 0.1401], ["H", "2i", 0.4136, 0.8937, 0.6216], ["I", "2i", 0.1556, 0.2027, 0.2588], ["O", "2i", 0.0144, 0.2966, 0.3727], ["O", "2i", 0.1022, 0.8941, 0.8537], ["O", "2i", 0.1413, 0.9577, 0.3382], ["O", "2i", 0.1587, 0.4043, 0.9167], ["O", "2i", 0.1707, 0.4223, 0.1774], ["O", "2i", 0.2021, 0.4063, 0.6197], ["O", "2i", 0.2635, 0.0712, 0.1316], ["O", "2i", 0.2914, 0.9646, 0.6024], ["O", "2i", 0.4125, 0.2639, 0.3622], ["O", "2i", 0.4259, 0.7422, 0.1393]], "relaxed_in": "r²SCAN", "before_relaxation": {"source": "a measured one from the Crystallography Open Database", "space_group": "P-1", "cell": {"a": 6.716, "b": 7.219, "c": 10.851, "alpha": 93.85, "beta": 104.49, "gamma": 95.12}, "sites": [["K", "2i", 0.3986, 0.6681, 0.3871], ["K", "2i", 0.4118, 0.679, 0.8592], ["Na", "2i", 0.2057, 0.1746, 0.7686], ["Pd", "1a", 0, 0, 0], ["H", "2i", 0.0738, 0.4408, 0.8762], ["H", "2i", 0.1113, 0.5063, 0.6377], ["H", "2i", 0.1409, 0.356, 0.5408], ["H", "2i", 0.1481, 0.3964, 0.9926], ["H", "2i", 0.1856, 0.9923, 0.4299], ["H", "2i", 0.1873, 0.866, 0.6017], ["H", "2i", 0.321, 0.6473, 0.1125], ["H", "2i", 0.3601, 0.8411, 0.1358], ["H", "2i", 0.3894, 0.8861, 0.6224], ["I", "2i", 0.1574, 0.2045, 0.2581], ["O", "2i", 0.0177, 0.2967, 0.3705], ["O", "2i", 0.1025, 0.8941, 0.8555], ["O", "2i", 0.1463, 0.9616, 0.3348], ["O", "2i", 0.1632, 0.4051, 0.9198], ["O", "2i", 0.1684, 0.4224, 0.1783], ["O", "2i", 0.1944, 0.403, 0.6234], ["O", "2i", 0.2644, 0.0756, 0.1327], ["O", "2i", 0.2892, 0.9658, 0.6028], ["O", "2i", 0.4163, 0.2678, 0.3635], ["O", "2i", 0.4277, 0.7461, 0.1364]]}}, "notes_on_the_results": {"notes": ["DFT reaches this structure both by itself and after a learned potential has taken the relaxation's first steps. No distortion of lower symmetry was looked for, except any that an order of spins or orbitals brings, so the crystal may be unstable against one.", "Through its 6 O, Na shares an edge with 1 I, and a corner with 1 Pd. Through its 4 O, Pd shares edges with 2 I, and corners with 2 Na. Through its 6 O, I shares edges with 1 Na and 1 Pd. That count leaves out K.", "The formation energy is relative to bcc K, bcc Na, fcc Pd (ferromagnetic in r²SCAN, unlike the real metal; the moments lower that metal by about 10 meV per Pd atom), H₂ molecules, solid I₂ and O₂ molecules.", "The relaxed crystal is itself among the listed phases, one from the Materials Project, and the Materials Project or the COD lists a sample in its space group.", "No moments survive from a start with parallel spins.", "The band gap is indirect, from the zone-boundary point k = (0.5, 0, −0.5) to Γ. The least direct gap lies at Γ. Here k is in the reciprocal axes of the conventional cell."]}, "run_times": {"relaxation_and_ground_state": ["The learned potential PET-MAD, first guess at the structure, which DFT may not use (47 atoms): 36 s on 4 vCPUs (Intel Xeon).", "r²SCAN single point, 4 runs (47 atoms): from 6 s (12 k-points) to 21 s (24 k-points, spin-polarised) on 16 vCPUs (AMD EPYC), summing to 62 s.", "r²SCAN relaxation, 2 runs (47 atoms, 10 steps): 27 s (24 k-points) and 27 s (12 k-points) on 16 vCPUs (AMD EPYC).", "r²SCAN single point with band energies, 2 runs (47 atoms, 24 k-points): 16 s (bands at 29 k-points) and 28 s (bands at 81 k-points) on 16 vCPUs (AMD EPYC).", "r²SCAN+SOC single point with band energies (47 atoms, 12 k-points, bands at 13 k-points): 31 s on 16 vCPUs (AMD EPYC).", "Together these used 53 vCPU-minutes."]}}